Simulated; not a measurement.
{"formula": "LaYCo2Ge2C", "space_group": "Cm", "property": "electric field gradients and quadrupole couplings", "method": {"name": "r²SCAN", "program": "dft", "known_error": "In our tests on 74 crystals, none a known magnet or with a U, 83 quadrupole couplings lay typically 10% from the measured ones, but small ones can be far off, and in four salts with nearly degenerate d orbitals Fe's Mössbauer splittings were mostly 1.6 to 3 times too large."}, "notes": ["The gradients are for atoms at rest. Vzz is the tensor's principal value of largest size. A coupling is the size of eQVzz/h, for the isotope's tabulated quadrupole moment Q (Stone, IAEA, INDC(NDS)-0833, 2021). A site's number counts its element's sites in the structure's order.", "The gradients are those of the magnetic state, whose order, uneven filling of the orbitals or slight distortion can give a site a gradient or an asymmetry that the structure's symmetry forbids. Where it makes a site's atoms differ, the largest is given. An NQR line leaves out the hyperfine field of that order, which would split it.", "The remaining notes are on the crystal's structure and ground state.", "r²SCAN puts the magnetic metals Cr, Fe and Co too low in energy beside many of their compounds, so one that has been made can seem unstable, most of all where that element is among its competing phases.", "r²SCAN can give a metal moments that are too large, or that the real one lacks, and can choose the wrong order."], "structure": {"cell": {"a": 10.994, "b": 4.021, "c": 7.031, "beta": 129.07}, "sites": [["La", "2a", 0, 0, 0], ["Y", "2a", 0.1159, 0, 0.5907], ["Co", "2a", 0.3739, 0, 0.2235], ["Co", "2a", 0.7489, 0, 0.3805], ["Ge", "2a", 0.3888, 0, 0.5754], ["Ge", "2a", 0.7295, 0, 0.0178], ["C", "2a", 0.5654, 0, 0.3165]], "relaxed_in": "r²SCAN", "starting_structure": "a calculated one from the Open Quantum Materials Database"}, "values": {"sites": {"La": {"Vzz_1e21_V_per_m2": -4.31, "asymmetry": 0.56, "isotope": "139La", "quadrupole_coupling_size_MHz": 21.5, "highest_NQR_line_MHz": 4.46}, "Y": {"Vzz_1e21_V_per_m2": -3.52, "asymmetry": 0.45}, "Co1": {"Vzz_1e21_V_per_m2": 2.26, "asymmetry": 0.5, "Vzz_axis": "at 31° to its shortest bond (to C)", "isotope": "59Co", "quadrupole_coupling_size_MHz": 22.9, "highest_NQR_line_MHz": 4.78}, "Co2": {"Vzz_1e21_V_per_m2": 4.97, "asymmetry": 0.43, "Vzz_axis": "at 26° to its shortest bond (to C)", "isotope": "59Co", "quadrupole_coupling_size_MHz": 50.5, "highest_NQR_line_MHz": 10.6}, "Ge1": {"Vzz_1e21_V_per_m2": 10.8, "asymmetry": 0.04, "isotope": "73Ge", "quadrupole_coupling_size_MHz": 51.1, "highest_NQR_line_MHz": 8.51}, "Ge2": {"Vzz_1e21_V_per_m2": 10.1, "asymmetry": 0.02, "isotope": "73Ge", "quadrupole_coupling_size_MHz": 48.0, "highest_NQR_line_MHz": 8.0}, "C": {"Vzz_1e21_V_per_m2": -2.82, "asymmetry": 0.29}}}, "ground_state": {"method": "r²SCAN", "program": "dft", "energy_above_hull_meV_per_atom": 23, "magnetic_order": "antiferromagnetic"}, "notes_on_the_results": {"notes": ["By Löwdin's projections, Co1's d orbitals hold 7.82 electrons, and dxy + dx²−y² − (dxz + dyz)/2 − dz² is +0.22, with z along the axis of Vzz; Co2's d orbitals hold 7.81 electrons, and dxy + dx²−y² − (dxz + dyz)/2 − dz² is +0.31, with z along the axis of Vzz. These counts move charge from anions to cations, so they compare only between sites with like neighbours, and to about 0.03 electron. A positive imbalance makes Vzz more positive, but uneven p orbitals, which aren't counted, often outweigh it.", "At La, Y, Ge1, Ge2 and C, a coarser mesh of k-points may change the gradient by up to a quarter, or by 0.04 × 10²¹ V/m² where it is small."]}, "run_times": {"this_property": ["r²SCAN single point with electric field gradients, 2 runs (14 atoms, spin-polarised): 6.4 min (420 k-points) and 11 min (864 k-points) on 16 vCPUs (AMD EPYC).", "r²SCAN single point (14 atoms, 384 k-points, spin-polarised): 6.8 min on 16 vCPUs (AMD EPYC).", "Together these used 6.4 vCPU-hours."]}}